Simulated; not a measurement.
{"formula": "Nb14IrPt", "space_group": "Cmmm", "property": "Mössbauer parameters", "of": {"nucleus": "193Ir"}, "method": {"name": "r²SCAN", "program": "dft", "known_error": "These runs use's own PAW data, which differ from the ground state's."}, "notes": ["Spin–orbit coupling is left out, which can move the gradients at and beside Ir and Pt. In our tests it moved some heavy elements' by next to nothing, and Bi's in Bi₂Se₃ by over half."], "structure": {"cell": {"a": 6.626, "b": 9.27, "c": 9.112}, "sites": [["Nb", "2a", 0, 0, 0], ["Nb", "2b", 0.5, 0, 0], ["Nb", "4e", 0.25, 0.25, 0], ["Nb", "4f", 0.25, 0.25, 0.5], ["Nb", "8n", 0, 0.249, 0.2557], ["Nb", "8o", 0.2538, 0, 0.2553], ["Ir", "2c", 0.5, 0, 0.5], ["Pt", "2d", 0, 0, 0.5]], "relaxed_in": "r²SCAN", "starting_structure": "a calculated one from the Alexandria database"}, "values": {"sites": {"Ir": {"isomer_shift_mm_per_s": 1.69, "quadrupole_splitting_mm_per_s": 4.26, "Vzz_1e21_V_per_m2": 27.4, "asymmetry": 0.23, "Vzz_axis": "along a"}}}, "ground_state": {"method": "r²SCAN", "program": "dft", "energy_above_hull_meV_per_atom": 43, "magnetic_order": "none"}, "notes_on_the_results": {"notes": ["The parameters are for atoms at rest. Velocities are for the γ ray of 73 keV. The splitting has the sign of eQVzz, for the ground level's tabulated quadrupole moment Q of +751 mb (Stone, IAEA, INDC(NDS)-0833, 2021).", "By Löwdin's projections in the DFT code, Ir's d orbitals hold 7.86 electrons, and dxy + dx²−y² − (dxz + dyz)/2 − dz² is −0.04, with z along the axis of Vzz. These counts move charge from anions to cations, so they compare only between sites with like neighbours, and to about 0.03 electron. A positive imbalance makes Vzz more positive, but uneven p orbitals, which aren't counted, often outweigh it.", "The isomer shift is against Ir metal, from the density at the nucleus by a straight line that is fitted to the measured shifts of 7 sites. So few sites make the known error itself unsure, and five of them are complex ions, which we calculated in salts of our own choice."]}, "run_times": {"this_property": ["r²SCAN single point with electric field gradients (16 atoms, 847 k-points): 93 s on 4 vCPUs (Intel Xeon).", "r²SCAN single point with electric field gradients on a coarser k-mesh as a check (16 atoms, 360 k-points): 71 s on 4 vCPUs (Intel Xeon).", "r²SCAN single point (16 atoms, 800 k-points): 41 s on 16 vCPUs (Intel Xeon).", "Together these used 22 vCPU-minutes."]}}